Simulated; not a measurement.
{"formula": "ZnMnAs2O7", "space_group": "P2_1/c", "property": "electric field gradients and quadrupole couplings", "method": {"name": "r²SCAN+U (U = 1.7 eV on Mn)", "program": "dft", "known_error": "In our tests on 74 crystals, none a known magnet or with a U, 83 quadrupole couplings lay typically 10% from the measured ones, but small ones can be far off, and in four salts with nearly degenerate d orbitals Fe's Mössbauer splittings were mostly 1.6 to 3 times too large."}, "notes": ["The gradients are for atoms at rest. Vzz is the tensor's principal value of largest size. A coupling is the size of eQVzz/h, for the isotope's tabulated quadrupole moment Q (Stone, IAEA, INDC(NDS)-0833, 2021). A site's number counts its element's sites in the structure's order.", "The gradients are those of the magnetic state, whose order, uneven filling of the orbitals or slight distortion can give a site a gradient or an asymmetry that the structure's symmetry forbids. Where it makes a site's atoms differ, the largest is given. An NQR line leaves out the hyperfine field of that order, which would split it.", "The remaining notes are on the crystal's structure and ground state.", "In our tests on oxides of divalent Mn or Ni, the gap in r²SCAN with a U was mostly too narrow, by up to 1.8 eV.", "r²SCAN+U can choose the wrong magnetic order, or give one to a crystal that really has none."], "caution": "Some of these results are doubtful; see the notes after them.", "values": {"sites": {"Zn": {"Vzz_1e21_V_per_m2": -2.05, "asymmetry": 0.82, "isotope": "67Zn", "quadrupole_coupling_size_MHz": 6.06, "highest_NQR_line_MHz": 1.65}, "Mn": {"Vzz_1e21_V_per_m2": 5.45, "asymmetry": 0.14, "isotope": "55Mn", "quadrupole_coupling_size_MHz": 43.5, "highest_NQR_line_MHz": 13.0}, "As1": {"Vzz_1e21_V_per_m2": 14.3, "asymmetry": 0.04, "Vzz_axis": "towards a neighbouring O", "isotope": "75As", "quadrupole_coupling_size_MHz": 107, "highest_NQR_line_MHz": 53.7}, "As2": {"Vzz_1e21_V_per_m2": 15.2, "asymmetry": 0.05, "Vzz_axis": "towards a neighbouring O", "isotope": "75As", "quadrupole_coupling_size_MHz": 114, "highest_NQR_line_MHz": 57.2}, "O1": {"Vzz_1e21_V_per_m2": 13.4, "asymmetry": 0.49, "isotope": "17O", "quadrupole_coupling_size_MHz": 8.32, "highest_NQR_line_MHz": 2.39}, "O2": {"Vzz_1e21_V_per_m2": 13.6, "asymmetry": 0.36, "isotope": "17O", "quadrupole_coupling_size_MHz": 8.42, "highest_NQR_line_MHz": 2.47}, "O3": {"Vzz_1e21_V_per_m2": 14.1, "asymmetry": 0.37, "isotope": "17O", "quadrupole_coupling_size_MHz": 8.71, "highest_NQR_line_MHz": 2.55}, "O4": {"Vzz_1e21_V_per_m2": 16.8, "asymmetry": 0.25, "isotope": "17O", "quadrupole_coupling_size_MHz": 10.4, "highest_NQR_line_MHz": 3.08}, "O5": {"Vzz_1e21_V_per_m2": 13.8, "asymmetry": 0.35, "isotope": "17O", "quadrupole_coupling_size_MHz": 8.52, "highest_NQR_line_MHz": 2.5}, "O6": {"Vzz_1e21_V_per_m2": 14.1, "asymmetry": 0.4, "isotope": "17O", "quadrupole_coupling_size_MHz": 8.75, "highest_NQR_line_MHz": 2.55}, "O7": {"Vzz_1e21_V_per_m2": 13.6, "asymmetry": 0.35, "isotope": "17O", "quadrupole_coupling_size_MHz": 8.44, "highest_NQR_line_MHz": 2.47}}}, "structure": {"cell": {"a": 7.29, "b": 8.653, "c": 9.575, "beta": 116.89}, "sites": [["Zn", "4e", 0.2419, 0.0594, 0.1233], ["Mn", "4e", 0.2579, 0.0555, 0.6247], ["As", "4e", 0.0225, 0.74, 0.7154], ["As", "4e", 0.4816, 0.7465, 0.04], ["O", "4e", 0.0065, 0.5804, 0.6106], ["O", "4e", 0.1485, 0.2464, 0.7122], ["O", "4e", 0.0334, 0.598, 0.1243], ["O", "4e", 0.247, 0.7025, 0.8831], ["O", "4e", 0.3562, 0.2536, 0.5404], ["O", "4e", 0.4645, 0.5898, 0.626], ["O", "4e", 0.4948, 0.087, 0.3528]], "relaxed_in": "r²SCAN+U (U = 1.7 eV on Mn)", "starting_structure": "a calculated one from the Materials Project"}, "ground_state": {"method": "r²SCAN+U", "program": "dft", "energy_above_hull_meV_per_atom": 11, "magnetic_order": "antiferromagnetic"}, "notes_on_the_results": {"notes": ["By Löwdin's projections, As1's p orbital along the axis of Vzz holds 0.65 electrons, and the two across it 0.66 each on average; As2's p orbital along the axis of Vzz holds 0.65 electrons, and the two across it 0.66 each on average. These counts move charge from anions to cations, so they compare only between sites with like neighbours, and to about 0.03 electron. In our tests an imbalance of under 0.2 electron followed the gradient poorly.", "Where the asymmetry is near 1, Vzz's sign and axis say little.", "The remaining notes are on the crystal's structure and ground state.", "The crystal's relaxation moved far from the starting structure."]}, "run_times": {"this_property": ["r²SCAN+U single point with electric field gradients (44 atoms, 72 k-points, spin-polarised): 99 s on 16 vCPUs (AMD EPYC).", "r²SCAN+U single point (44 atoms, 72 k-points, spin-polarised): 2.4 min on 16 vCPUs (AMD EPYC).", "Together these used 65 vCPU-minutes."]}}